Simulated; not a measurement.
{"formula": "Lu5Zr3Ni16As12", "space_group": "P-62m", "property": "orbital make-up of the electronic states", "method": {"name": "r²SCAN, with Löwdin's projections of the states", "program": "our DFT code", "known_error": "In our tests on 61 crystals, our DFT code and VASP agreed within 0.05 eV on a centre and 1 point on a share nine times in ten, but another choice of orbitals often changes a share by 10 to 60% of itself, and typically moves a centre by 0.1 eV, or by 0.3 for an early metal's d and 0.7 for a metal's p."}, "notes": ["Our DFT code projects the states on free atoms' orbitals, made orthogonal by Löwdin's method, and our own script averages over energy, so counts and shares are approximate.", "A shell's centre is the mean energy of the middle 80% of its filled states, over all its element's atoms, and its marks are the means around their 10% and 90% points. Its count includes its share of the bonds, so a formally empty shell has one too.", "Energies are from the Fermi level, and states are counted down to −12 eV, or −17 for Lu 5d, Zr 4d, As 4s and As 4p. A shell may have gaps between its marks, so its centre is a mean and needn't be a level. Weight in a distant band can pull a mark far out, and the centre too.", "Densities of states are of both spins, and are converged to about 5%, except beside narrow peaks and in dips. Those at the Fermi level are averaged over about 0.1 eV, so beside a steep edge they take in its tail.", "The rest of the states lies in shells that aren't named, such as most elements' outer s, or in no orbital, as between the atoms. Most metals' empty p shells aren't projected on, so their neighbours' counts and shares take in part of that weight.", "The d shell of Lu is wide enough to take in part of the neighbours' states, so its weight in the filled states and at the Fermi level can be too high.", "r²SCAN puts Lu's filled 4f levels too high, so their centre is too shallow.", "These states are calculated without spin–orbit coupling, which would split Lu 4f."], "structure": {"cell": {"a": 12.63, "c": 3.863}, "sites": [["Lu", "2c", "1/3", "2/3", 0], ["Lu", "3g", 0.1825, 0, 0.5], ["Zr", "3f", 0.5632, 0, 0], ["Ni", "1a", 0, 0, 0], ["Ni", "3g", 0.7242, 0, 0.5], ["Ni", "6j", 0.1832, 0.8077, 0], ["Ni", "6k", 0.1218, 0.4841, 0.5], ["As", "3f", 0.3536, 0, 0], ["As", "3f", 0.8228, 0, 0], ["As", "6k", 0.1738, 0.6935, 0.5]], "relaxed_in": "r²SCAN", "starting_structure": "a calculated one from the Materials Project"}, "values": {"filled_shells": {"Lu 5d": {"electrons_per_atom": 2.4, "centre_eV": null, "lower_mark_eV": null, "upper_mark_eV": -0.6}, "Lu 4f": {"electrons_per_atom": 14.0, "centre_eV": -5.37, "lower_mark_eV": -5.5, "upper_mark_eV": -5.2}, "Zr 4d": {"electrons_per_atom": 3.3, "centre_eV": -3.16, "lower_mark_eV": -8.2, "upper_mark_eV": -0.6}, "Ni 3d": {"electrons_per_atom": 8.9, "centre_eV": -2.15, "lower_mark_eV": -4.0, "upper_mark_eV": -0.9}, "As 4s": {"electrons_per_atom": 1.5, "centre_eV": -12.55, "lower_mark_eV": -13.3, "upper_mark_eV": -9.4}, "As 4p": {"electrons_per_atom": 3.9, "centre_eV": -4.83, "lower_mark_eV": -6.7, "upper_mark_eV": -1.8}}, "states_at_the_fermi_level_per_eV_per_atom": 0.49, "mean_states_per_eV_per_atom_in_ranges_from_the_fermi_level": {"−1.5 to 0 eV": 0.82, "−0.3 to 0 eV": 0.47, "0 to 0.3 eV": 0.53, "0 to 1.5 eV": 0.34}, "shares_at_the_fermi_level_percent": {"Ni 3d": 57, "As 4p": 17, "Zr 4d": 12, "Lu 5d": 9, "As 4s": 1, "the rest": 4}, "states_at_the_fermi_level_per_eV_per_atom_of_its_element": {"Lu 5d": 0.32, "Lu 4f": 0.002, "Zr 4d": 0.68, "Ni 3d": 0.63, "As 4s": 0.014, "As 4p": 0.26}}, "ground_state": {"method": "r²SCAN", "program": "our DFT code", "energy_above_hull_meV_per_atom": 0, "magnetic_order": "none"}, "notes_on_the_results": {"notes": ["Part of Lu 5d lies far down, among the s bands, which pull its lower mark down to −10.5 eV, and can pull its centre too, which comes out at −3.58 eV, so neither is given as a value.", "Within 1.5 eV of the Fermi level the density of states, per eV and atom and averaged over about 0.1 eV, is highest (1.74) at the lower end of that range. Within 1.5 eV of the Fermi level it is lowest (0.16) at +0.80 eV."]}, "run_times": {"this_property": ["Our DFT code, r²SCAN single point with density of states (36 atoms, 144 k-points, 612-point k-mesh for the density of states): 13 min on 16 vCPUs (Intel Xeon)."]}}